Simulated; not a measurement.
{"material": "amorphous La₂O₃", "defect": "interstitial Li", "method": "These results are calculated by density functional theory, in the hybrid HSE06 unless a key names another functional. The film is modelled by 6 periodic cells, with no surface, which were chosen from 9 for a low energy and a wide gap. First the learned potential PET-MAD-S 1.6 quenched them from the melt at about 400 K/ps, with springs to keep hot anions from pairing. r²SCAN then aged each by keeping whichever of over 100 local disturbances lowered it, and r²SCAN+rVV10 relaxed it to zero stress. Plain r²SCAN then relaxed its atoms once more. Each site is a random hollow of a cell. The film only relaxes about the defect, and isn't melted or annealed with it, so an impurity that was there during growth may be bonded otherwise. The search can move the defect by a bond or more, and to another place at each charge. Our plane-wave PAW DFT code relaxed each charge at fixed volume and spin, first in r²SCAN (500 eV) from distorted starts and from the neighbouring charges' structures, and then in HSE06 (450 eV) from the best of those, at Γ. Spin–orbit coupling and zero-point motion are left out. Charged cells have Kumagai and Oba's correction, and vertical levels that of Gake et al., both in our own code, with the film's dielectric constants from perturbation theory in r²SCAN, at Γ in one to three of its cells.", "known_error": "In our tests, mostly on vacancies, H and main-group guests in oxides and nitrides, a site's thermodynamic level in HSE06 moved by 0.05 eV in VASP at the same structures (root mean square), by 0.2 in a cell four times as large, and by 0.2 with 60% more starts, which moved a mean of six sites by 0.1. Most hardly moved, and a few by 1 eV or more. Those starts moved HSE06's vertical levels by 0.4 eV, and formation energies in both HSE06 and r²SCAN by 0.2, apart from two sites in Si₃N₄. Where we compared them, HSE06's gaps of such cells lay from about 1.5 eV under measured ones (SiO₂ and AlN) to about 1 over (Nb₂O₅), so whether a level near an edge is in a real film's gap isn't settled.", "check_against_measurements": "In HSE06, eleven vertical levels in amorphous oxides were 0.9 eV from measured absorption, photoemission and detrapping energies (root mean square), which misses our bar of 0.6, though an absorption also has the attraction that these leave out. The error in a change was 1.2 eV, against 2.1 for predicting none. HSE06's thermodynamic levels in two silicate glasses failed against redox potentials in melts: under 80% of pairs were in order, and changes were worse than predicting none. A melt compensates each charge and these cells don't, and the errors follow the defect's charge, by about 1 eV for each unit.", "definitions": "A level is the Fermi level at which two relaxed charges are equal in energy, whatever barrier lies between them. A vertical level keeps the atoms of its first charge, and has no attraction between electron and hole. Each method's edges are its own highest filled and lowest empty levels of the same cell with nothing added. They can be tail states, and they and the film's own traps can lie on the miscoordinated atoms that a fast quench leaves. U is the level at which a charge gains an electron less that at which it loses one. It is given only at sites where every carrier is on or beside the defect, and the spin on the Li changes in both steps with no bond between anions made or broken, so its mean needn't be the difference of the mean levels. A carrier counts as spread if under about half of it lies in a sphere of 15 atoms' volume. So small a cell can't hold a shallow, hydrogen-like state. A state with no unpaired electron is spin-restricted. Each method has its own state of each charge, which is the lowest that it found, except that one with a spread carrier has to be 0.7 eV lower to count, and one with a carrier trapped elsewhere 0.5 eV. Charges that weren't tried can be lower, as the film itself can trap further carriers. A bond is any contact within 0.45 Å of the covalent radii's sum that no third atom bridges at over 80°. Formation energies have the Fermi level at the method's own valence edge, and exchange atoms with bcc Li. They leave out what the glass itself gained, where undoing the defect shows a gain. If the Li held all the change, its formal valence would be the charge. An atom's spin or share is that in its Voronoi cell.", "charges_tried": ["+1", "0"], "site": "5 of 6", "place_angstrom": [8.88, 1.83, 1.18], "the_host_cells_atoms_by_number_of_bonds_in_r2scan": {"La": {"5": 8, "6": 17, "7": 15, "8": 2}, "O": {"3": 3, "4": 47, "5": 12, "6": 1}}, "structure_before_relaxing_made_from_the_r2scan_host": {"lattice_angstrom": [[12.421, 0.421, 0.186], [0.425, 12.312, 0.241], [0.185, 0.238, 12.143]], "positions_angstrom": {"La1": [4.16, 7.69, 5.84], "La2": [9.65, 11.9, 9.86], "La3": [10.95, 7.91, 4.19], "La4": [7.41, 8.99, 4.88], "La5": [1.46, 9.87, 4.12], "La6": [0.98, 8.54, 7.6], "La7": [1.62, 6.64, 2.17], "La8": [3.49, 9.17, 10.96], "La9": [10.35, 8.55, 9.67], "La10": [2.48, 11.75, 0.96], "La11": [3.89, 10.97, 7.68], "La12": [0.43, 1.17, 6.45], "La13": [2.88, 1.97, 9.9], "La14": [11.09, 0.85, 3.43], "La15": [5.96, 11.67, 10.76], "La16": [8.38, 11.49, 2.75], "La17": [4.83, 6.02, 12.04], "La18": [8.47, 5.75, 6.68], "La19": [6.52, 2.39, 9.13], "La20": [6.88, 8.6, 8.55], "La21": [10.77, 6.17, 0.32], "La22": [4.8, 8.68, 2.32], "La23": [4.47, 5.54, 8.35], "La24": [11.04, 4.44, 4.1], "La25": [4.81, 12.5, 3.65], "La26": [1.34, 4.95, 6.2], "La27": [11.62, 10.38, 1.04], "La28": [1.58, 5.58, 10.2], "La29": [1.01, 11.6, 9.94], "La30": [7.2, 2.44, 3.92], "La31": [7.65, 8.65, 12.23], "La32": [7.83, 6.08, 2.73], "La33": [10.48, 10.85, 6.29], "La34": [9.29, 2.31, 6.63], "La35": [1.57, 3.12, 1.08], "La36": [8.09, 5.39, 10.48], "La37": [11.13, 4.41, 8.86], "La38": [4.08, 2.4, 6.28], "La39": [5.24, 2.47, 0.69], "La40": [7.07, 12.0, 6.69], "La41": [11.02, 2.14, 12.18], "La42": [4.62, 4.96, 3.65], "O43": [3.0, 7.71, 3.79], "O44": [6.21, 4.19, 10.94], "O45": [0.93, 1.55, 11.61], "O46": [8.65, 6.51, 12.48], "O47": [6.22, 6.57, 7.38], "O48": [10.91, 5.13, 6.61], "O49": [0.17, 11.58, 5.33], "O50": [8.94, 6.93, 8.77], "O51": [10.26, 6.12, 2.58], "O52": [5.58, 9.43, 6.55], "O53": [8.47, 3.92, 8.38], "O54": [4.4, 3.28, 8.46], "O55": [2.92, 3.92, 11.28], "O56": [3.86, 4.99, 5.91], "O57": [12.84, 6.0, 4.26], "O58": [6.54, 7.21, 10.6], "O59": [2.16, 9.82, 9.03], "O60": [6.74, 2.1, 6.32], "O61": [6.37, 0.97, 2.03], "O62": [1.81, 2.81, 5.64], "O63": [5.86, 7.16, 4.21], "O64": [1.36, 10.24, 11.85], "O65": [5.23, 9.75, 0.22], "O66": [5.13, 9.86, 9.39], "O67": [8.86, 0.67, 4.42], "O68": [4.46, 12.48, 5.9], "O69": [12.52, 8.84, 2.68], "O70": [11.47, 10.37, 8.65], "O71": [3.43, 11.86, 10.85], "O72": [0.65, 5.27, 0.39], "O73": [5.96, 6.87, 1.39], "O74": [3.56, 6.82, 10.21], "O75": [2.58, 9.47, 6.21], "O76": [9.76, 10.01, 4.17], "O77": [1.96, 0.55, 8.1], "O78": [4.83, 2.62, 4.08], "O79": [1.05, 4.01, 8.54], "O80": [11.15, 2.11, 8.19], "O81": [6.52, 4.14, 2.39], "O82": [6.75, 11.35, 4.43], "O83": [8.04, 13.15, 10.68], "O84": [10.39, 4.28, 11.19], "O85": [0.61, 11.32, 2.32], "O86": [4.95, 1.61, 10.93], "O87": [12.11, 9.07, 5.85], "O88": [11.63, 2.87, 2.13], "O89": [8.2, 9.97, 10.22], "O90": [8.64, 4.17, 4.69], "O91": [7.45, 9.22, 2.36], "O92": [10.29, 12.47, 1.75], "O93": [10.29, 8.6, -0.15], "O94": [3.28, 4.7, 1.86], "O95": [2.38, 6.64, 7.57], "O96": [11.16, 2.42, 5.19], "O97": [3.21, 1.4, 1.52], "O98": [11.44, 12.35, 11.29], "O99": [5.79, 12.6, 8.54], "O100": [9.22, 12.53, 7.67], "O101": [3.27, 7.61, 0.82], "O102": [3.46, 10.71, 2.91], "O103": [8.82, 7.14, 4.86], "O104": [11.84, 6.82, 9.96], "O105": [8.43, 9.8, 6.94], "Li106": [8.88, 1.83, 1.18]}}, "gap_in_hse06_ev": 4.7, "gap_in_r2scan_ev": 3.69, "levels": [{"charges": "+1/0", "above_valence_edge_in_hse06_ev": 3.93, "below_conduction_edge_in_hse06_ev": 0.77, "above_valence_edge_in_r2scan_ev": 3.14, "notes_on_hse06": ["Here the spin changes on the atoms beside the Li, and hardly on the Li itself."]}], "states_in_hse06": [{"charge": "+1", "unpaired_electrons": 0, "lowest_of_the_charges_tried_at_fermi_levels": "below 3.93 eV", "formation_energy_in_r2scan_ev": -3.53, "correction_included_in_hse06_ev": 0.09, "bonds_of_the_added_Li": "O at 1.87, O at 1.98, O at 1.98 Å", "unpaired_electrons_tried_in_either_method": [0], "starts": {"HSE06": 1, "r²SCAN": 9}, "largest_force_ev_per_angstrom": 0.02, "relaxed_positions_of_atoms_that_moved_over_0.15_angstrom": {"La16": [8.41, 11.38, 2.88], "O61": [6.47, 0.97, 1.83], "O83": [8.12, 13.19, 10.98], "O85": [0.47, 11.35, 2.24], "O92": [9.93, 12.84, 1.67], "Li106": [7.85, 0.91, 0.41]}}, {"charge": "0", "unpaired_electrons": 1, "carriers": "on or beside the defect", "lowest_of_the_charges_tried_at_fermi_levels": "above 3.93 eV", "formation_energy_in_r2scan_ev": -0.38, "bonds_of_the_added_Li": "O at 1.89, O at 1.98, O at 2.02 Å", "atoms_with_most_spin": [{"atom": "La16", "spin": 0.2, "from_the_added_atom_angstrom": 2.8, "bonds": "O at 2.28, O at 2.34, O at 2.51, O at 2.51, O at 2.61, O at 2.73, La at 3.89 Å"}, {"atom": "Li106", "spin": 0.14}, {"atom": "La31", "spin": 0.14, "from_the_added_atom_angstrom": 4.8, "bonds": "O at 2.38, O at 2.45, O at 2.46, O at 2.49, O at 2.52, O at 2.58, O at 3.09 Å"}], "other_minima": [{"uncorrected_energy_over_this_in_hse06_ev": 0.19, "unpaired_electrons": 1}], "unpaired_electrons_tried_in_either_method": [1], "starts": {"HSE06": 2, "r²SCAN": 14}, "largest_force_ev_per_angstrom": 0.029, "relaxed_positions_of_atoms_that_moved_over_0.15_angstrom": {"La2": [9.59, 11.85, 10.02], "La16": [8.41, 11.32, 2.83], "La27": [11.63, 10.24, 0.95], "O61": [6.4, 0.95, 1.83], "O67": [8.9, 0.56, 4.65], "O83": [8.13, 13.31, 10.93], "O85": [0.41, 11.35, 2.24], "O89": [8.32, 9.82, 10.14], "O90": [8.7, 4.05, 4.79], "O91": [7.44, 9.04, 2.48], "O92": [9.84, 13.1, 1.8], "O93": [10.52, 8.47, -0.23], "O100": [9.19, 12.53, 7.85], "Li106": [7.81, 0.82, 0.4]}}]}